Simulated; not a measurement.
{"material": "amorphous SiO₂/largely crystalline HfO₂ with an oxide layer of 75% P and 25% Ta", "family": "dipole layers between amorphous silica and largely crystalline hafnia", "design": {"dopant": "Ta", "codopant": "P", "share": 75}, "added_cations_1e14_per_cm2": {"P": 5.44, "Ta": 1.81}, "method": "Learned potentials made this structure. NEP89 quenched the two films, and PET-MAD relaxed them, and then, with every mass set to 25 u, melted the middle of the stack at 5000 K, held it at 3200 K for 4.5 ps, cooled it to 1400 K in 9 ps and then to 100 K, and relaxed it. r²SCAN at 500 eV (PAW, Γ point, dipole correction) then relaxed it for up to 12 steps, towards 0.12 eV/Å. Atoms tagged 0 stayed where the potentials put them, and those tagged 2 moved as one body. The undoped stacks' and crystalline oxides' values were calculated beforehand in the DFT code, with the same PAW files. A threshold shift is the vacuum step of a blank, which is the same stack with a layer of HfO₂, less this stack's. In trials with P alone, no chain of bonds joined the silica to the hafnia in 3 of 16 cells. The shift of such a cell is that of two separate faces with the oxide between them, and not of a bonded gate stack.", "check_against_measurements": "This method missed its check: for six elements, differences between mean shifts were 0.32 V off, where 0.25 was allowed and predicting no change gives 0.44. That supports a large change's direction, and not its size. The other quantities are unchecked.", "limits": "There is no silicon channel, gate metal or fixed charge, and the layer was put at the interface by hand. The potentials have no explicit long-range electrostatics. PET-MAD's energies favour large dipoles more than r²SCAN's do, so it probably exaggerates differences between layers. The slab's free faces can set its gap. The melt's height is fixed by an assumed volume for each oxide, which the added thickness mostly repeats.", "note": "This is one small glass. Its step scatters from glass to glass by 0.6 to 1.2 V, depending on the layer, so only the mean of many is a prediction. A state's shares are as the DFT code divides it among the atoms, and another division would give other shares.", "zero_of_the_shifts": "The blank only adds HfO₂ to HfO₂, which should shift nothing, yet its vacuum step lies 0.26 ± 0.05 V from that of the stack with no layer, for an unknown cause. So the zero of these shifts is unsure by about that much, and those from the blank were mostly more negative than the measured ones.", "r2SCAN": {"vacuum_step_hafnia_less_silica_eV": -0.823, "slab_gap_eV": 4.173, "highest_filled_state_shares": {"Si": 0.0, "O": 0.94, "Hf": 0.02, "P": 0.03, "Ta": 0.0}, "lowest_empty_state_shares": {"Si": 0.0, "O": 0.39, "Hf": 0.57, "P": 0.0, "Ta": 0.04}, "threshold_shift_V": -1.029, "largest_force_left_eV_per_angstrom": 0.096, "dopants": {"P": {"effective_coordination_number": 3.9, "oxygen_bond_angstrom": 1.534, "share_of_its_oxygens_on_Si": 0.5, "share_of_its_oxygens_on_Hf": 0.33}, "Ta": {"effective_coordination_number": 3.92, "oxygen_bond_angstrom": 1.841, "share_of_its_oxygens_on_Si": 0.0, "share_of_its_oxygens_on_Hf": 0.71}}, "Si_O_Si_bridges": 42, "oxygens_on_one_Si": 13, "O_O_bonds": 0}, "structure_from_the_learned_potentials": {"cell_angstrom": [10.5, 10.5, 30.0], "elements": "Si Si Si O O O O O Si O O O O O O O O O Si O Si O O O Si O O O O O Si O Si O O Si Si O Si Si Si O O O Si O O O Si O O Si O Si Si O O O O O O O O Si O O O Si Si O Si Si Hf O O Hf Hf O Hf O O O O O O Hf O Hf O Hf Hf O O Hf Hf O O O O Hf O O Hf O O O O Hf Hf Hf O Hf O O O O O Hf O O O O O Hf O Hf Hf O Hf O O O Hf O Hf O O O O O Hf O O O O P O O O O O O O P Ta O O P O O O P O O O O O O P P O Ta", "tags": "1010001100100101101101001010101101011000111101100110110100011001010110001221222122211212222212121222111211211122111121211121212211112222212111211111111111111111111111111111", "positions_angstrom": [[4.694, 8.493, 13.326], [5.356, 6.507, 5.897], [5.534, 1.639, 9.218], [4.18, 5.397, 5.736], [1.628, 4.806, 5.664], [1.114, 8.47, 7.831], [4.858, 2.67, 10.272], [2.819, 3.393, 12.005], [8.049, 5.33, 6.109], [6.78, 2.412, 8.562], [0.526, 1.798, 15.766], [6.089, 2.103, 6.045], [2.906, 4.525, 7.96], [3.232, 1.01, 11.471], [0.042, 10.028, 6.032], [7.736, 3.541, 12.779], [4.849, 7.085, 12.528], [6.75, 5.894, 5.304], [2.787, 5.584, 9.216], [7.258, 0.552, 13.417], [1.043, 8.726, 6.239], [5.472, 8.191, 9.813], [2.514, 9.02, 5.68], [9.442, 9.755, 8.365], [0.836, 1.869, 9.439], [4.476, 9.098, 7.583], [4.637, 9.507, 12.038], [7.927, 3.803, 6.617], [1.909, 9.6, 12.493], [8.487, 1.21, 6.814], [10.466, 4.483, 10.446], [2.345, 2.467, 9.529], [0.017, 8.71, 8.989], [10.305, 4.313, 12.036], [3.513, 2.834, 6.023], [1.773, 0.589, 11.977], [10.169, 8.627, 14.342], [0.571, 7.324, 5.578], [4.574, 1.642, 6.396], [4.758, 7.742, 8.417], [3.364, 2.462, 10.794], [0.742, 0.856, 10.734], [5.91, 0.279, 10.008], [5.398, 1.495, 15.556], [0.358, 5.767, 6.018], [10.332, 3.042, 9.771], [0.784, 8.802, 10.39], [5.62, 6.753, 7.48], [9.351, 6.058, 8.543], [1.324, 5.301, 9.962], [9.115, 5.124, 9.814], [4.083, 9.208, 6.002], [3.819, 5.453, 10.521], [9.224, 3.897, 13.19], [9.804, 0.37, 7.236], [9.558, 7.466, 9.245], [4.896, 7.964, 5.278], [0.142, 5.61, 7.638], [4.504, 1.344, 8.001], [10.199, 10.414, 14.317], [2.328, 7.151, 11.746], [0.369, 1.413, 7.941], [4.37, 0.25, 5.579], [3.611, 6.21, 11.962], [9.456, 5.36, 5.282], [0.062, 7.932, 12.895], [3.315, 7.041, 8.584], [1.221, 8.294, 11.859], [5.752, 9.416, 10.851], [8.207, 6.273, 7.429], [3.06, 4.377, 6.337], [7.349, 2.369, 7.026], [6.252, 7.588, 19.276], [9.943, 5.239, 24.666], [6.446, 8.046, 24.721], [8.153, 9.718, 20.834], [1.196, 9.197, 24.29], [9.945, 10.489, 24.667], [8.194, 3.947, 24.295], [5.139, 0.937, 18.689], [1.195, 7.727, 22.9], [1.193, 5.203, 22.708], [2.944, 5.24, 24.662], [3.101, 6.518, 21.003], [10.116, 9.131, 20.953], [2.945, 1.364, 23.192], [1.356, 1.428, 13.326], [8.197, 9.196, 24.295], [6.442, 2.797, 24.722], [6.444, 1.36, 23.197], [1.194, 3.947, 24.29], [8.192, 2.476, 22.908], [6.859, 3.801, 20.553], [2.946, 6.614, 23.192], [8.092, 5.426, 20.554], [4.703, 10.453, 22.709], [4.631, 6.213, 18.911], [2.946, 8.05, 24.717], [4.7, 5.204, 22.71], [4.695, 3.947, 24.292], [2.977, 0.71, 20.972], [2.858, 3.941, 20.481], [2.974, 7.472, 18.87], [8.195, 7.726, 22.906], [7.005, 8.842, 17.869], [7.393, 5.82, 18.673], [8.194, 5.2, 22.712], [0.998, 4.762, 20.374], [10.295, 7.768, 19.478], [1.074, 0.056, 20.554], [4.697, 7.728, 22.904], [9.942, 1.361, 23.194], [4.392, 8.813, 19.336], [9.798, 1.175, 21.057], [3.359, 5.295, 13.279], [6.281, 9.026, 20.818], [8.194, 10.451, 22.712], [7.56, 4.346, 17.185], [6.444, 5.237, 24.669], [10.054, 6.309, 21.005], [6.272, 6.351, 21.077], [9.568, 3.896, 20.572], [1.193, 10.453, 22.708], [8.221, 2.369, 20.114], [9.948, 8.049, 24.718], [4.872, 10.492, 20.444], [4.698, 9.197, 24.292], [1.192, 2.476, 22.9], [6.596, 2.411, 14.09], [5.633, 3.593, 17.562], [6.666, 1.061, 21.041], [8.244, 7.759, 20.018], [6.446, 6.611, 23.196], [4.695, 2.478, 22.902], [9.944, 6.612, 23.193], [6.445, 10.487, 24.67], [2.946, 10.49, 24.66], [8.239, 0.175, 19.042], [2.943, 2.8, 24.716], [0.89, 0.932, 18.725], [4.464, 5.083, 20.611], [1.603, 8.862, 19.528], [9.945, 2.799, 24.719], [8.395, 2.924, 18.275], [9.697, 2.404, 13.827], [3.432, 3.744, 13.456], [9.529, 8.848, 17.94], [0.786, 3.718, 18.565], [7.492, 6.009, 15.672], [8.516, 8.849, 13.814], [9.52, 5.199, 16.691], [8.299, 0.061, 16.481], [2.847, 7.871, 16.855], [2.6, 8.897, 15.709], [4.806, 2.009, 17.208], [9.421, 5.171, 14.191], [1.211, 6.311, 19.032], [8.994, 5.976, 15.481], [2.678, 3.32, 14.631], [7.143, 9.183, 11.746], [2.848, 10.3, 16.105], [0.19, 1.35, 14.344], [3.574, 8.441, 14.486], [9.658, 7.363, 15.338], [2.973, 2.464, 17.381], [7.495, 3.259, 15.514], [1.19, 8.618, 15.131], [4.902, 3.296, 13.373], [7.308, 9.547, 13.286], [8.264, 9.755, 17.704], [6.108, 8.893, 14.045], [1.163, 2.279, 17.554]]}, "structure_after_r2SCAN": {"cell_angstrom": [10.5, 10.5, 30.0], "elements": "Si Si Si O O O O O Si O O O O O O O O O Si O Si O O O Si O O O O O Si O Si O O Si Si O Si Si Si O O O Si O O O Si O O Si O Si Si O O O O O O O O Si O O O Si Si O Si Si Hf O O Hf Hf O Hf O O O O O O Hf O Hf O Hf Hf O O Hf Hf O O O O Hf O O Hf O O O O Hf Hf Hf O Hf O O O O O Hf O O O O O Hf O Hf Hf O Hf O O O Hf O Hf O O O O O Hf O O O O P O O O O O O O P Ta O O P O O O P O O O O O O P P O Ta", "tags": "1010001100100101101101001010101101011000111101100110110100011001010110001221222122211212222212121222111211211122111121211121212211112222212111211111111111111111111111111111", "positions_angstrom": [[4.691, 8.487, 13.262], [5.356, 6.507, 5.897], [5.543, 1.628, 9.212], [4.18, 5.397, 5.736], [1.628, 4.806, 5.664], [1.114, 8.47, 7.831], [4.879, 2.659, 10.269], [2.801, 3.383, 11.953], [8.049, 5.33, 6.109], [6.78, 2.412, 8.562], [0.422, 1.699, 15.576], [6.089, 2.103, 6.045], [2.906, 4.525, 7.96], [3.248, 0.994, 11.413], [0.042, 10.028, 6.032], [7.729, 3.49, 12.478], [4.874, 7.056, 12.512], [6.75, 5.894, 5.304], [2.801, 5.586, 9.212], [7.331, 0.494, 13.252], [1.043, 8.726, 6.239], [5.5, 8.16, 9.788], [2.514, 9.02, 5.68], [9.442, 9.755, 8.365], [0.858, 1.887, 9.407], [4.476, 9.098, 7.583], [4.637, 9.484, 11.963], [7.927, 3.803, 6.617], [1.915, 9.61, 12.449], [8.487, 1.21, 6.814], [10.491, 4.49, 10.393], [2.371, 2.469, 9.486], [0.017, 8.71, 8.989], [10.371, 4.246, 11.963], [3.513, 2.834, 6.023], [1.782, 0.587, 11.912], [10.147, 8.589, 14.238], [0.571, 7.324, 5.578], [4.574, 1.642, 6.396], [4.758, 7.742, 8.417], [3.373, 2.456, 10.758], [0.744, 0.866, 10.68], [5.937, 0.26, 9.979], [5.372, 1.401, 15.189], [0.358, 5.767, 6.018], [10.365, 3.081, 9.663], [0.817, 8.821, 10.356], [5.62, 6.753, 7.48], [9.351, 6.058, 8.543], [1.336, 5.334, 9.939], [9.117, 5.129, 9.812], [4.083, 9.208, 6.002], [3.843, 5.429, 10.5], [9.179, 3.854, 13.006], [9.804, 0.37, 7.236], [9.563, 7.466, 9.246], [4.896, 7.964, 5.278], [0.142, 5.61, 7.638], [4.504, 1.344, 8.001], [10.127, 10.381, 14.005], [2.39, 7.188, 11.665], [0.369, 1.413, 7.941], [4.37, 0.25, 5.579], [3.629, 6.206, 11.929], [9.456, 5.36, 5.282], [0.093, 7.887, 12.813], [3.315, 7.041, 8.584], [1.256, 8.296, 11.81], [5.775, 9.388, 10.807], [8.207, 6.273, 7.429], [3.06, 4.377, 6.337], [7.349, 2.369, 7.026], [6.255, 7.508, 18.952], [9.947, 5.152, 24.331], [6.45, 7.959, 24.386], [8.171, 9.639, 20.505], [1.2, 9.11, 23.955], [9.949, 10.402, 24.332], [8.198, 3.86, 23.96], [5.183, 0.787, 18.327], [1.199, 7.64, 22.565], [1.197, 5.116, 22.373], [2.948, 5.152, 24.327], [3.123, 6.421, 20.678], [10.114, 9.041, 20.631], [2.949, 1.276, 22.857], [1.34, 1.457, 13.222], [8.201, 9.109, 23.96], [6.446, 2.71, 24.387], [6.448, 1.273, 22.862], [1.198, 3.86, 23.955], [8.196, 2.389, 22.573], [6.807, 3.741, 20.215], [2.95, 6.526, 22.857], [8.097, 5.358, 20.239], [4.707, 10.366, 22.374], [4.651, 6.097, 18.603], [2.95, 7.962, 24.382], [4.704, 5.116, 22.375], [4.699, 3.86, 23.957], [2.988, 0.626, 20.636], [2.88, 3.874, 20.18], [2.99, 7.341, 18.666], [8.199, 7.639, 22.571], [7.02, 8.741, 17.536], [7.362, 5.725, 18.368], [8.198, 5.113, 22.377], [1.008, 4.687, 20.086], [10.31, 7.682, 19.16], [1.086, -0.043, 20.237], [4.701, 7.64, 22.569], [9.946, 1.274, 22.86], [4.398, 8.712, 19.046], [9.772, 1.076, 20.727], [3.286, 5.3, 13.235], [6.301, 8.953, 20.486], [8.198, 10.364, 22.377], [7.494, 4.245, 16.923], [6.448, 5.15, 24.334], [10.057, 6.226, 20.684], [6.28, 6.285, 20.757], [9.539, 3.815, 20.272], [1.197, 10.365, 22.373], [8.206, 2.291, 19.806], [9.952, 7.962, 24.383], [4.88, 10.405, 20.109], [4.702, 9.11, 23.958], [1.196, 2.389, 22.566], [6.592, 2.366, 13.809], [5.6, 3.414, 17.237], [6.667, 0.99, 20.706], [8.254, 7.656, 19.691], [6.45, 6.524, 22.861], [4.699, 2.391, 22.568], [9.948, 6.525, 22.859], [6.449, 10.4, 24.336], [2.95, 10.403, 24.326], [8.23, 0.089, 18.704], [2.947, 2.712, 24.381], [0.849, 0.84, 18.44], [4.535, 4.934, 20.281], [1.621, 8.761, 19.262], [9.949, 2.712, 24.384], [8.382, 2.836, 17.966], [9.616, 2.351, 13.637], [3.446, 3.751, 13.381], [9.548, 8.771, 17.635], [0.767, 3.647, 18.312], [7.488, 6.003, 15.494], [8.483, 8.724, 13.749], [9.504, 5.066, 16.461], [8.331, -0.068, 16.14], [2.812, 7.829, 16.66], [2.584, 8.918, 15.598], [4.748, 1.839, 16.864], [9.34, 5.148, 13.976], [1.211, 6.215, 18.731], [8.987, 5.914, 15.304], [2.769, 3.254, 14.576], [7.147, 9.087, 11.686], [2.917, 10.302, 16.023], [0.109, 1.307, 14.148], [3.514, 8.47, 14.349], [9.731, 7.267, 15.206], [2.967, 2.378, 17.22], [7.483, 3.232, 15.201], [1.138, 8.757, 15.061], [4.926, 3.386, 13.209], [7.317, 9.488, 13.214], [8.274, 9.658, 17.386], [6.088, 8.917, 13.991], [1.151, 2.21, 17.308]]}, "run_times": ["melt and quench of 2 cells with the learned potential PET-MAD, 64 runs (172 atoms): 2,113 to 5,304 s each on 4 vCPUs (AMD EPYC, Intel Xeon).", "r²SCAN relaxation, 128 runs (172 atoms): 117 to 1,075 s each on 16 vCPUs (AMD EPYC, Intel Xeon).", "HSE06 single point, 4 runs (172 atoms): 440 to 732 s each on 16 vCPUs (AMD EPYC, Intel Xeon)."]}